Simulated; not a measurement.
{"formula": "Y6RuO12", "space_group": "R-3", "property": "band gap", "method": {"name": "HSE06, without phonons or spin–orbit coupling", "program": "dft", "known_error": "In our one test on a magnet of a 4d or 5d metal HSE06's gap was about 2 eV wider than the measured one, and in 44 magnetic insulators of 3d metals it missed by 0.7 eV on average."}, "notes": ["The least direct gap is taken within one spin.", "HSE06's band edges were sought on its k-mesh, at points where the ground state's bands lie at or near their edges, and where its own levels pointed to a narrower gap. So a place that symmetry doesn't fix is usually taken from those bands, and is only rough.", "Coordinates of k are in the reciprocal axes of the conventional cell.", "The remaining notes are on the crystal's structure and ground state.", "r²SCAN can choose the wrong magnetic order, or give one to a crystal that really has none."], "caution": "Some of these results are doubtful; see the notes after them.", "values": {"band_gap_eV": 1.09, "gap_type": "indirect", "valence_top_at": "zone-boundary point k = (0.5, 0, 0.5)", "conduction_bottom_at": "near k = (0.31, −0.01, 0.36)", "least_direct_gap_eV": 1.13, "least_direct_gap_at": "near k = (0.33, 0, 0.33)"}, "structure": {"cell": {"a": 9.736, "c": 9.324}, "sites": [["Y", "18f", 0.0433, 0.2555, 0.6446], ["Ru", "3a", 0, 0, 0], ["O", "18f", 0.0328, 0.2241, 0.401], ["O", "18f", 0.0406, 0.1848, 0.889]], "relaxed_in": "r²SCAN", "starting_structure": "a calculated one from the Alexandria database"}, "ground_state": {"method": "r²SCAN", "program": "dft", "energy_above_hull_meV_per_atom": 14, "band_gap_eV": 0.08, "magnetic_order": "ferromagnetic", "kind_of_order_is_decided_in_this_method": false}, "notes_on_the_results": {"notes": ["Both edges belong to the majority spin.", "HSE06 can hold up moments and open a false gap in a compound of a 4d or 5d metal that is really a metal, as many ruthenates and molybdates are.", "The remaining notes are on the crystal's structure and ground state.", "The magnetic order is undecided, since the lowest states are too close to rank with confidence.", "A distortion to a lower symmetry strains the crystal by up to 0.7% and shifts atoms by up to 0.04 Å, which is averaged out in the structure that is given.", "The ground state leaves out spin–orbit coupling, which is strong on Ru, and can change or remove the moments, and with them the order and any gap."]}, "run_times": {"this_property": ["HSE06 single point with band energies (19 atoms, 36 k-points, bands at 7 k-points, spin-polarised): 4.0 min on 16 vCPUs (AMD EPYC)."]}}